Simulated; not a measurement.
{"formula": "GaAs", "space_group": "F-43m", "property": "point defect", "of": {"defect": "interstitial Mo"}, "method": {"name": "DD-RSH-CAM supercell at one k-point, with the atoms relaxed from where r²SCAN left them after a search in PBEsol, and corrected for its size, with r²SCAN's changes of energy in a larger supercell of 128 atoms", "program": "VASP 6.6.1, with our DFT code for the band gap and the permittivities, and pydefect 0.10.1 for the correction", "known_error": "Only four levels of V to Ni in semiconductors were checked, which were 0.5 eV from measured ones on average and up to 1.2; those tests had no larger supercell, no relaxation in the hybrid and no 4d or 5d guest. This method failed a later check on impurities of many sorts, though it would have passed without the cases in Ge. It missed 6 of 24 measured levels, and we allowed at most a fifth. With each missed one put at a band edge, it was off by 19% of the gap on average, and a guess of mid-gap by 28%. That leaves out 82 more, which it hadn't settled or hadn't been run for. Of the 17 in hosts other than Ge it missed 3, and was off by 14%, against that guess's 25%."}, "notes": ["Where Mo has a partly filled d or f shell, its levels are less sure, since its starting structures and spins come from semilocal functionals, and a hybrid too can misplace such a shell.", "Each charge's spin was chosen at a k-point that splits degenerate levels, and in PBEsol unless another came close there, so a higher one may be the true one. Only its likeliest places were calculated, so a lower one may have been missed. Only the nearest neighbours are listed, so longer bonds may be left out."], "values": {"host_band_gap_eV": 1.53, "stable_charges": [2, 1, 0], "transition_levels": [{"charges": "+2/+1", "above_valence_band_eV": 0.52, "below_conduction_band_eV": 1.01}, {"charges": "+1/0", "above_valence_band_eV": 0.98, "below_conduction_band_eV": 0.55}], "capture_of_a_carrier": {"charge_before": 0, "captures": "hole", "zero_phonon_line_eV": 0.98, "relaxation_energy_eV": 0.18, "mean_phonon_energy_meV": 25, "huang_rhys_factor": 7.1, "classical_barrier_to_nonradiative_capture_eV": 0.9, "emission_peak_if_radiative_eV": 0.8, "emission_width_at_300_K_eV": 0.24}}, "structure": {"cell": {"a": 5.666}, "sites": [["Ga", "4a", 0, 0, 0], ["As", "4c", 0.25, 0.25, 0.25]], "relaxed_in": "r²SCAN", "starting_structure": "a measured one from the Crystallography Open Database"}, "ground_state": {"method": "r²SCAN", "program": "our DFT code", "energy_above_hull_meV_per_atom": 0, "magnetic_order": "none"}, "notes_on_the_results": {"notes": ["Charges from +4 to −4 were calculated, in a supercell of 54 atoms whose images lie 12.0 Å apart. There, at one mean-value k-point, away from Γ, VASP relaxed 36 defect structures with PBEsol, and then, with r²SCAN, the best at each charge that the defect held. A relaxation stops, often at its first step in the second functional, once it is predicted to gain under 4 meV more in the first or 8 meV in the second, and that gain is counted. One that runs out of steps may have up to 50 meV left. The size correction (after Kumagai and Oba) uses a static permittivity of 13.6.", "VASP then relaxed the perfect cell and nine of the defect's structures in DD-RSH-CAM, on the same lattice. The perfect cell's atoms hardly moved. The valence-band top is the perfect cell's highest level, moved by r²SCAN's step from its k-point to the true top, and the gap of 1.5 eV is DD-RSH-CAM's by our DFT code. DD-RSH-CAM's share of exact exchange falls from 100% at short range to 9% at long range, which is the inverse of the crystal's electronic permittivity, and is half way between at 0.4 Å.", "With r²SCAN, VASP also relaxed the states that are stable or nearly so in a larger supercell, of 128 atoms whose images lie 16.0 Å apart, and corrected them likewise. That changed their energies by −0.05 eV at +2, −0.03 eV at +1 and −0.07 eV at 0. DD-RSH-CAM wasn't run in that cell, and its energies at those charges are given the same changes.", "As the Fermi level rises through the gap, the defect's charge goes from +2 to +1, then 0. (+2/+1) lies 0.52 eV above the valence-band top and 1.01 eV below the conduction-band bottom. (+1/0) lies 0.98 eV above the valence-band top and 0.55 eV below the conduction-band bottom. No negative state was found to be stable in the gap.", "Counting from the valence-band top, the study from r²SCAN's energies, in HSE06's gap of 1.4 eV, has (+2/+1) at 0.31 eV; (+1/0) at 0.78 eV. That puts (+2/+1) 1.04 eV and (+1/0) 0.57 eV below HSE06's conduction-band bottom.", "At a charge of +2, with two unpaired electrons and 87% of the atoms' spin on one Mo, it has 4 Ga at 2.61 to 2.70 Å and 6 As at 2.80 to 2.88 Å. At a charge of +1, with one unpaired electron and 84% of the atoms' spin on one Mo, it has 4 Ga at 2.54 to 2.70 Å and 6 As at 2.77 to 2.85 Å. At a charge of 0, it has 4 Ga at 2.54 to 2.60 Å and 6 As at 2.83 to 2.87 Å.", "In DD-RSH-CAM some of the charge is in a band at a charge of +3, so that state is left out.", "The defect's own relaxation in DD-RSH-CAM gained 0.01 eV at +4, 0.03 eV at +2, 0.02 eV at +1, 0.02 eV at 0, 0.02 eV at −1, 0.02 eV at −2, 0.03 eV at −3 and 0.03 eV at −4.", "At a charge of 0 the defect can capture a hole from the valence-band top, which frees 0.98 eV. The atoms then move, by 2.2 amu^½ Å in mass-weighted distance, and give 0.18 eV to phonons, so the emission peaks at 0.80 eV. Of that relaxation, 0.04 eV is the correction for the cell's size, mostly for the ions' polarisation beyond it. The motion and its forces are only those within the cell. By the forces that set off that motion, the phonons' mean energy is 25 meV, and so the Huang–Rhys factor is 7.1. That makes the band 0.16 eV wide at half its height in the cold, and 0.24 eV at 300 K. The two states' parabolas cross 0.90 eV up, which is the classical barrier to capture without light. Any error in DD-RSH-CAM's gap passes into these energies. Stiff modes rule the phonons' mean energy, so the Huang–Rhys factor is a lower bound. This isn't the light of a transition within Mo's own d or f shells, which wasn't calculated. This hybrid's light wasn't checked against measurement.", "The functionals r²SCAN, HSE06 and DD-RSH-CAM agree that this defect can turn positive (a donor level), and that it is stable at a charge of +2, +1 and 0. A level counts here however deep it is, and needn't dope the crystal. Of the levels that can be compared, (+2/+1) differs most: r²SCAN, HSE06 and DD-RSH-CAM put it 23%, 31% and 34% of the way up their gaps, and differ by 11% of the gap. These results aren't independent: each hybrid starts from r²SCAN's structures and spins and tries no other charge, and r²SCAN takes HSE06's band edges.", "Across a series of dopants between the atoms in this crystal, r²SCAN, HSE06 and DD-RSH-CAM mostly agree on the trend of the levels that all three give as values. Among 16 dopants, 66 pairs of those levels have the same charges and lie at least 5% of the gap apart in some functional, and all three put 65 of these pairs in the same order. That leaves out any level that one of them doesn't settle, on which they may agree less. On whether a dopant can turn positive, negative, both or neither anywhere in the gap, they agree for 18 of the 18 whose stable charges all three give.", "The remaining notes are on the crystal's structure and ground state.", "At its size, the gap in r²SCAN is typically 20 to 40% too narrow, by our tests, and can be under half the real one."]}, "run_times": {"this_property": ["Our DFT code, r²SCAN DFPT permittivity and Born charges with their ground state (2 atoms, 8×8×8 k-mesh, further k-points of its own for the field's response): 8 s on 4 vCPUs (Intel Xeon).", "Our DFT code, RPA@r²SCAN dielectric matrix at one q-point with its ground state (2 atoms, 2×2×2 k-mesh, 408 empty bands, 150 eV screening cutoff): 3 s on 4 vCPUs (Intel Xeon).", "Our DFT code, DD-RSH-CAM single point (2 atoms, 7×7×7 k-mesh): 7 s on 16 vCPUs (Intel Xeon).", "Our DFT code, DD-RSH-CAM's screened stand-in single point with band energies (2 atoms, 7×7×7 k-mesh, bands at 1 k-point): 9 s on 16 vCPUs (Intel Xeon).", "Our DFT code, r²SCAN single point (2 atoms, 6×6×6 k-mesh): 3 s on 4 vCPUs (AMD EPYC).", "Our DFT code, HSE06 single point with band energies (2 atoms, 7×7×7 k-mesh, bands at 1 k-point): 8 s on 16 vCPUs (AMD EPYC).", "Our DFT code, r²SCAN single point with band energies (2 atoms, 7×7×7 k-mesh, bands at 4 k-points): 4 s on 4 vCPUs (AMD EPYC).", "Our DFT code, r²SCAN DFPT Γ-point phonons, permittivity and Born charges with their ground state (2 atoms, 8×8×8 k-mesh, further k-points of its own for the field's response): 16 s on 4 vCPUs (Intel Xeon).", "pydefect, finite-size charge corrections, 55 runs: 1 to 3 s each on 4 vCPUs, summing to 2.1 min.", "Its runs, timed or not, include those on the perfect crystal, and the semilocal search for the defect's structures."]}}